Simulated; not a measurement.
{"formula": "TlAg2TcCl8", "space_group": "P-1", "property": "Bader charges", "method": {"name": "r²SCAN+rVV10, with Bader's analysis of the density", "program": "our DFT code", "known_error": "In our tests on over 100 crystals, our DFT code's and VASP's mean charges of an element differed by 0.01 e in the median, and by about 0.3 e at most, in perchlorates, where our DFT code's match a calculation with all the electrons."}, "notes": ["A Bader charge is not an oxidation state: in a salt it's usually smaller, and in an alloy it also counts how the atoms share the space.", "Our own script averages the atoms' charges, and gives any maximum of the density on a bond between two like atoms of a non-metal or metalloid to those atoms.", "The values leave out spin–orbit coupling.", "The remaining notes are on the crystal's structure and ground state.", "Without a U, the gap in r²SCAN+rVV10 of a compound with moments on an open d shell can be several times too narrow.", "r²SCAN+rVV10 can choose the wrong magnetic order, or give one to a crystal that really has none."], "caution": "The crystal's structure or ground state is in some doubt; see the notes after the results.", "structure": {"cell": {"a": 6.454, "b": 6.109, "c": 8.106, "alpha": 67.64, "beta": 88.03, "gamma": 78.59}, "sites": [["Tl", "1a", 0, 0, 0], ["Ag", "2i", 0.4747, 0.2418, 0.2171], ["Tc", "1b", 0, 0, 0.5], ["Cl", "2i", 0.0485, 0.2893, 0.2149], ["Cl", "2i", 0.1331, 0.2176, 0.642], ["Cl", "2i", 0.3442, 0.7845, 0.4977], ["Cl", "2i", 0.4026, 0.734, 0.0868]], "relaxed_in": "r²SCAN+rVV10", "starting_structure": "a calculated one from the Alexandria database"}, "values": {"mean_charges_e": {"Tl": 1.02, "Ag": 0.64, "Tc": 1.69, "Cl": -0.5}, "mean_basin_volumes_Å3": {"Tl": 24.1, "Ag": 20.3, "Tc": 12.3, "Cl": 26.6}}, "ground_state": {"method": "r²SCAN+rVV10", "program": "our DFT code", "energy_above_hull_meV_per_atom": 60, "magnetic_order": "antiferromagnetic"}, "notes_on_the_results": {"notes": ["The remaining notes are on the crystal's structure and ground state.", "The crystal's relaxation moved far from the starting structure."]}, "run_times": {"this_property": ["Our DFT code, r²SCAN+rVV10 single point with Bader charges (24 atoms, 168 k-points, spin-polarised): 2.3 min on 16 vCPUs (Intel Xeon)."]}}